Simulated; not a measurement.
{"formula": "Y2Mg2Ru", "space_group": "I4/mmm", "property": "Bader charges", "method": {"name": "r²SCAN, with Bader's analysis of the density", "program": "our DFT code", "known_error": "In our tests on over 100 crystals, our DFT code's and VASP's mean charges of an element differed by 0.01 e in the median, and by about 0.3 e at most, in perchlorates, where our DFT code's match a calculation with all the electrons."}, "notes": ["A Bader charge is not an oxidation state: in a salt it's usually smaller, and in an alloy it also counts how the atoms share the space.", "Our own script averages the atoms' charges, and gives any maximum of the density on a bond between two like atoms of a non-metal or metalloid to those atoms.", "Electrons between the atoms, as in an electride, count as an atom's unless the density has a maximum there."], "values": {"mean_charges_e": {"Y": 1.37, "Mg": -0.27, "Ru": -2.2}, "mean_basin_volumes_Å3": {"Y": 18.1, "Mg": 26.4, "Ru": 30.3}}, "structure": {"cell": {"a": 3.432, "c": 20.249}, "sites": [["Y", "4e", 0, 0, 0.4191], ["Mg", "4e", 0, 0, 0.2035], ["Ru", "2a", 0, 0, 0]], "relaxed_in": "r²SCAN", "starting_structure": "a calculated one from the Open Quantum Materials Database"}, "ground_state": {"method": "r²SCAN", "program": "our DFT code", "energy_above_hull_meV_per_atom": 0, "magnetic_order": "none"}, "run_times": {"this_property": ["Our DFT code, r²SCAN single point with Bader charges (5 atoms, 800 k-points): 12 s on 4 vCPUs (AMD EPYC)."]}}